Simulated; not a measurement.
{"formula": "NaLiMn2F6", "space_group": "R3", "property": "magnetic ordering temperature, exchange couplings and magnons", "method": {"name": "r²SCAN+U (U = 1.7 eV on Mn) fit to collinear orders' energies, with a classical Monte Carlo", "program": "Our DFT code and UppASD 6.0.2", "known_error": "On oxides and fluorides with a U it was mostly too low, and came within a quarter of the measured ordering temperature for 7 of 9 in our first test but only 1 of 11 in a second, where it gave 0.1 to 2 times the measured one, and it was far too high for a ferromagnetic iodide."}, "notes": ["The couplings are from the energies of collinear orders, with the relaxed crystal held. 14 runs were made, in cells of up to 20 atoms. The k-meshes have 36 to 98 points.", "The Curie–Weiss temperature is much rougher than an ordering temperature, and can have the wrong sign where couplings compete.", "A coupling's neighbours are the number of such pairs that an atom of its first site has, on average.", "With the same couplings, quantum spins S would have mean-field and Curie–Weiss temperatures (S + 1)/S times as large as these classical ones.", "With a U the couplings and magnons may still be too strong. Classical spins order too low, which can hide that in the temperature.", "An element's sites are numbered as they come in the structure.", "The remaining notes are on the crystal's structure and ground state.", "In our tests on five chlorides and bromides, the gap in r²SCAN with a U was up to 1.5 eV too narrow. We have tested no fluoride, whose gap may be several eV too narrow.", "r²SCAN+U can choose the wrong magnetic order, or give one to a crystal that really has none."], "values": {"curie_temperature_K": 51, "mean_field_temperature_K": 70, "curie_weiss_temperature_K": -69, "model_keeps_the_order": true, "magnon_bandwidth_meV": 7.3, "mean_spins_with_what_they_induce_μB": {"Mn1": 5.0, "Mn2": 5.0}, "chief_couplings": [{"pair": "Mn1–Mn2", "distance_Å": 3.89, "neighbours": 3, "spins": "opposed", "J_meV": -2.35}, {"pair": "Mn1–Mn2", "distance_Å": 3.97, "neighbours": 3, "spins": "opposed", "J_meV": -3.65}, {"pair": "Mn1–Mn2", "distance_Å": 6.65, "neighbours": 3, "spins": "opposed", "J_meV": -0.01}, {"pair": "Mn1–Mn1", "distance_Å": 5.4, "neighbours": 6, "spins": "parallel", "J_meV": 0.02}, {"pair": "Mn1–Mn1", "distance_Å": 5.71, "neighbours": 6, "spins": "parallel", "J_meV": -0.02}, {"pair": "Mn2–Mn2", "distance_Å": 5.4, "neighbours": 6, "spins": "parallel", "J_meV": 0.03}]}, "structure": {"cell": {"a": 5.395, "c": 14.37}, "sites": [["Na", "3a", 0, 0, 0], ["Li", "3a", 0, 0, 0.4913], ["Mn", "3a", 0, 0, 0.2847], ["Mn", "3a", 0, 0, 0.7893], ["F", "9b", -0.0041, 0.3117, 0.8845], ["F", "9b", 0.0254, 0.7252, 0.3894]], "relaxed_in": "r²SCAN+U (U = 1.7 eV on Mn)", "starting_structure": "a calculated one from the Alexandria database"}, "ground_state": {"method": "r²SCAN+U", "program": "our DFT code", "energy_above_hull_meV_per_atom": 22, "magnetic_order": "ferrimagnetic"}, "repeats": [{"of": "a fit to the energies of spin orders", "report": ["Exchange couplings from the energies of collinear orders, by VASP with r²SCAN+U, with the relaxed crystal held. 14 runs were made, in cells of up to 20 atoms. The k-meshes have 24 to 50 points.", "They are fitted to E = −Σ J e·e over pairs of unit vectors, so a positive J favours parallel spins. There are 7 couplings, out to 6.7 Å, which take in those of longer bonds. Of those, 1 is too small to tell from none, and taken as none. The fit misses the energies by 0.01 meV per spin, over a range of 19. The spins are Mn1 5.0 and Mn2 5.0 μB, by the orders' net moments.", "The chief couplings in meV, each with the first atom's number of such neighbours and how their spins lie: Mn1–Mn2 −2.51 (3 at 3.89 Å, opposed), −3.79 (3 at 3.97 Å, opposed), −0.01 (3 at 6.65 Å, opposed); Mn1–Mn1 +0.02 (6 at 5.40 Å, parallel), −0.02 (6 at 5.71 Å, parallel); Mn2–Mn2 +0.03 (6 at 5.40 Å, parallel).", "All of one atom's couplings add up to: Mn1 +19.0, Mn2 +19.1 meV. In such a sum each counts as positive where it favours this order. In the model, parallel spins lie 19 meV per spin above this order, with the structure held. A ground state's lead needn't agree, since there parallel spins relax a structure of their own.", "In the model this order is stable against every small turn, so no spiral, canting or other order lies lower.", "In a classical Monte Carlo (UppASD) it orders at 53 K, against 74 K in mean field. The Curie–Weiss temperature is −73 K for these classical spins, and would be (S + 1)/S times that for quantum spins S with the same magnons.", "Magnons, by UppASD's linear spin-wave theory without anisotropy: their band is 7.7 meV wide, and long waves travel at 2.7 km/s."], "run_times": {"this_calculation": ["UppASD, classical Heisenberg Monte Carlo temperature scan with the model's ground state and spin waves (2 spins and 18 couplings per cell, supercells of some thousands of spins): 26 s on 16 vCPUs (AMD EPYC)."]}}], "notes_on_the_results": {"notes": ["They are fitted to E = −Σ J e·e over pairs of unit vectors, so a positive J favours parallel spins. There are 7 couplings, out to 6.7 Å, which take in those of longer bonds. Of the couplings, 1 is too small to tell from none, and taken as none. The fit misses the energies by 0.01 meV per spin, where those energies span 18 meV per spin.", "All of one atom's couplings add up to: Mn1 +18.0, Mn2 +18.2 meV. In such a sum each counts as positive where it favours this order. In the model, parallel spins lie 18 meV per spin above this order, with the structure held.", "In the model this order is stable against every small turn, so no spiral, canting or other order lies lower.", "The magnons are from linear spin-wave theory without anisotropy, and long waves travel at 2.5 km/s.", "The remaining notes are on the crystal's structure and ground state.", "Its opposed Mn moments are equal, as in an antiferromagnet, and it counts as ferrimagnetic only because no symmetry relates their sites."]}, "run_times": {"this_property": ["Our DFT code, r²SCAN+U single point, 7 runs (spin-polarised): from 12 s (10 atoms, 98 k-points) to 27 s (20 atoms, 49 k-points) on 4 vCPUs (Intel Xeon), summing to 2.3 min.", "Our DFT code, r²SCAN+U single point, 7 runs (20 atoms, spin-polarised): from 10 s to 19 s (both of those: 36 k-points) on 16 vCPUs (Intel Xeon), summing to 96 s.", "UppASD, classical Heisenberg Monte Carlo temperature scan with the model's ground state and spin waves (2 spins and 18 couplings per cell, supercells of some thousands of spins): 23 s on 16 vCPUs (AMD EPYC).", "Together these used 41 vCPU-minutes."]}}